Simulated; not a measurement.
{"formula": "Sn2VI6", "space_group": "C2/m", "property": "refractive index and optical absorption", "method": {"name": "r²SCAN+U+rVV10 by independent particles, moved to HSE06's gap, without excitons, local fields, phonons or spin–orbit coupling", "program": "dft", "known_error": "We have no test on magnets, and in our tests on 54 other crystals with direct gaps over 1.2 eV, it missed the refractive index measured below the gap by 3% on average."}, "notes": ["In a magnet one shift for all transitions is crude, and those within an ion's own shell, which colour many such crystals, are missing. Local fields would lower the index and the absorption most for light polarised perpendicular to its layers. In our tests on four layered semiconductors, that index less the one within the layers was 0.2 to 0.6 too high, so a large birefringence may be half the real one, and a small one many times too small or of the wrong sign. If p, d or f levels of I form a band edge, spin–orbit coupling mixes them, which can brighten a weak or forbidden transition, though not one that parity forbids, and can shrink the spread between polarisations.", "Spin–orbit coupling, which is left out, narrows the band gap by an estimated 0.12 eV, and may move the onsets by as much.", "HSE06 can hold up moments and open a false gap in a compound that is really a metal, as many with one d electron or a mixed valence are.", "The onsets share the error of HSE06's gap. In our tests on 44 magnetic insulators of 3d metals, HSE06 missed the measured gap, mostly an edge of absorption, by 0.7 eV on average, and was usually too wide.", "Coordinates of k are in the reciprocal axes of the conventional cell.", "The remaining notes are on the crystal's structure and ground state.", "In our tests on five chlorides and bromides, the gap in r²SCAN with a U was up to 1.5 eV too narrow.", "With spin–orbit coupling a gap in r²SCAN+U+rVV10 is usually too narrow, so it needn't be nearer the real one than the gap without.", "r²SCAN+U+rVV10 can choose the wrong magnetic order, or give one to a crystal that really has none."], "caution": "The crystal's structure or ground state is in some doubt; see the notes after the results.", "values": {"refractive_index_at_long_wavelengths": 2.49, "electronic_permittivity": 6.22, "refractive_index_at_589_nm": 2.74, "refractive_index_at_589_nm_by_polarisation": {"at 37° from c": 2.66, "along b": 2.76, "at 51° from a": 2.79}, "birefringence_at_long_wavelengths": 0.1, "birefringence_at_589_nm": 0.135, "abbe_number": null, "onset_of_direct_absorption_at_1_per_μm_eV": 2.65, "onset_above_band_gap_eV": 0.3, "onset_of_direct_absorption_at_10_per_μm_eV": 3.12, "direct_absorption_at_589_nm_per_μm": 0, "efficiency_of_an_ideal_solar_cell_0.5_μm_thick_by_direct_absorption_percent": 10.1}, "structure": {"cell": {"a": 16.088, "b": 4.306, "c": 10.285, "beta": 103.96}, "sites": [["Sn", "4i", 0.3349, 0, 0.6676], ["V", "2a", 0, 0, 0], ["I", "4i", 0.017, 0, 0.2859], ["I", "4i", 0.3106, 0, 0.3463], ["I", "4i", 0.3748, 0, 0.9799]], "relaxed_in": "r²SCAN+U+rVV10 (U = 1 eV on V)", "starting_structure": "a calculated one from the Alexandria database"}, "ground_state": {"method": "r²SCAN+U+rVV10", "program": "dft", "energy_above_hull_meV_per_atom": 20, "magnetic_order": "ferromagnetic", "kind_of_order_is_decided_in_this_method": false}, "notes_on_the_results": {"notes": ["Every transition is moved up by 0.40 eV, which makes the least direct gap 2.35 eV, as in HSE06. That is also its band gap.", "The transition across r²SCAN+U+rVV10's least direct gap, at the zone-boundary point k = (1, 0, −0.5), is weak: its Kane energy 2|p|²/m is 0.54 eV, as a mean over polarisations. The first transition at that point whose mean Kane energy is 1 eV or more lies 0.70 eV higher.", "Direct absorption that is under 1 per μm, but can still matter in a thick piece, begins at the least direct gap of 2.35 eV.", "Some polarisation reaches 1 per μm at 2.49 eV, and at 2.68 eV all of them do, a spread of 0.19 eV. The first polarisation lies at 32° from c and the last nearly perpendicular to the bc plane, 63° apart.", "Up to 9 eV, the mean ε₂, smoothed by 0.1 eV, has a peak of 11 at 5.1 eV.", "The mean index rises by 0.2604 from 656 to 486 nm, for an Abbe number of 6.7, which doesn't count, since the crystal absorbs at or near those wavelengths.", "Sunlight (AM1.5G) offers 8.2 mA/cm² above the band gap of 2.35 eV, of which a film 500 nm thick on a mirror, with no reflection at its front, absorbs 5.4. With only the radiative loss of a perfect absorber with that gap, a film's efficiency would be 10.1%.", "The remaining notes are on the crystal's structure and ground state.", "The magnetic order is undecided, since the lowest states are too close to rank with confidence.", "The gap depends on the order: in r²SCAN+U+rVV10 and on the same k-points, another state, with opposed spins and no net moment, has a gap that is 0.16 eV wider."]}, "run_times": {"this_property": ["HSE06 single point with band energies (9 atoms, 25 k-points, bands at 8 k-points, spin-polarised): 54 s on 16 vCPUs (Intel Xeon).", "PBEsol+U single point (9 atoms, 10 k-points, spin-polarised): 9 s on 4 vCPUs (Intel Xeon).", "HSE06 single point (9 atoms, 25 k-points, spin-polarised): 17 s on 16 vCPUs (AMD EPYC).", "r²SCAN+U+rVV10 single point with independent-particle optics (9 atoms, 120 k-points, 60-point k-mesh for the optics, 137 bands, k·p interpolation between the k-points, spin-polarised): 74 s on 16 vCPUs (Intel Xeon).", "r²SCAN+U+rVV10 single point with independent-particle optics (9 atoms, 120 k-points, 1 k-point for the optics, 25 empty bands, spin-polarised): 63 s on 16 vCPUs (Intel Xeon).", "Together these used 56 vCPU-minutes."]}}